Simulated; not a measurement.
{"formula": "CaHf2TeO8", "space_group": "Cmmm", "property": "Bader charges", "method": {"name": "r²SCAN, with Bader's analysis of the density", "program": "our DFT code", "known_error": "In our tests on over 100 crystals, our DFT code's and VASP's mean charges of an element differed by 0.01 e in the median, and by about 0.3 e at most, in perchlorates, where our DFT code's match a calculation with all the electrons."}, "notes": ["A Bader charge is not an oxidation state: in a salt it's usually smaller, and in an alloy it also counts how the atoms share the space.", "Our own script averages the atoms' charges, and gives any maximum of the density on a bond between two like atoms of a non-metal or metalloid to those atoms.", "The values leave out spin–orbit coupling.", "The remaining notes are on the crystal's structure and ground state.", "The gap in r²SCAN is typically 20 to 30% too narrow, by our tests."], "structure": {"cell": {"a": 6.727, "b": 6.869, "c": 6.562}, "sites": [["Ca", "2a", 0, 0, 0], ["Hf", "4l", 0, 0.5, 0.2445], ["Te", "2d", 0, 0, 0.5], ["O", "4i", 0, 0.3207, 0], ["O", "4j", 0, 0.2867, 0.5], ["O", "8o", 0.196, 0, 0.289]], "relaxed_in": "r²SCAN", "starting_structure": "a calculated one from the Alexandria database"}, "values": {"mean_charges_e": {"Ca": 1.61, "Hf": 2.73, "Te": 3.51, "O": -1.32}, "mean_basin_volumes_Å3": {"Ca": 11.1, "Hf": 10.3, "Te": 8.4, "O": 13.9}}, "ground_state": {"method": "r²SCAN", "program": "our DFT code", "energy_above_hull_meV_per_atom": 59, "magnetic_order": "none"}, "run_times": {"this_property": ["Our DFT code, r²SCAN single point with Bader charges (12 atoms, 256 k-points): 22 s on 4 vCPUs (AMD EPYC)."]}}